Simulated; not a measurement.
{"formula": "Ag2W2O7", "space_group": "C2/m", "property": "refractive index and optical absorption", "method": {"name": "r²SCAN by independent particles, moved to HSE06's gap, without excitons, local fields, phonons or spin–orbit coupling", "program": "dft", "known_error": "In our tests on 54 crystals with direct gaps over 1.2 eV, it missed the refractive index measured below the gap by 3% on average, while Abbe numbers were about a quarter too high, and absorption near the edge was often only half the measured."}, "notes": ["If p, d or f levels of W form a band edge, spin–orbit coupling mixes them, which can brighten a weak or forbidden transition, though not one that parity forbids, and can shrink the spread between polarisations.", "The onsets share the error of HSE06's gap. In our tests on 25 oxides of early transition metals to which it gave 2 to 4 eV, HSE06 missed the measured gap, mostly an edge of absorption, by 0.4 eV on average, and was usually too wide.", "Coordinates of k are in the reciprocal axes of the conventional cell.", "The remaining notes are on the crystal's structure and ground state.", "r²SCAN puts Cu's and Ag's filled d levels too high, so such a compound's gap is typically 0.8 to 1.5 eV too narrow, and can close."], "caution": "Some of these results are doubtful; see the notes after them.", "structure": {"cell": {"a": 6.601, "b": 8.959, "c": 6.032, "beta": 101.44}, "sites": [["Ag", "4g", 0, 0.3231, 0], ["W", "4i", 0.2519, 0, 0.3997], ["O", "2c", 0, 0, 0.5], ["O", "4i", 0.4322, 0, 0.6751], ["O", "8j", 0.2252, 0.1632, 0.2349]], "relaxed_in": "r²SCAN", "starting_structure": "a calculated one from the Alexandria database"}, "values": {"refractive_index_at_long_wavelengths": 2.08, "electronic_permittivity": 4.35, "refractive_index_at_589_nm": 2.18, "refractive_index_at_589_nm_by_polarisation": {"along a": 2.05, "along b": 2.21, "perpendicular to the ab plane": 2.27}, "birefringence_at_long_wavelengths": 0.174, "birefringence_at_589_nm": 0.216, "abbe_number": 14, "onset_of_direct_absorption_at_1_per_μm_eV": 3.38, "onset_above_band_gap_eV": 0.16, "onset_of_direct_absorption_at_10_per_μm_eV": 3.6, "direct_absorption_at_589_nm_per_μm": 0, "efficiency_of_an_ideal_solar_cell_0.5_μm_thick_by_direct_absorption_percent": 1.7}, "ground_state": {"method": "r²SCAN", "program": "dft", "energy_above_hull_meV_per_atom": 66, "magnetic_order": "none"}, "notes_on_the_results": {"notes": ["Every transition is moved up by 1.08 eV, which makes the least direct gap 3.38 eV, as in HSE06. The band gap in HSE06 is 3.22 eV, and without phonons nothing is absorbed between the two.", "The transition across r²SCAN's least direct gap, at a point near k = (0.5, 0.1, −0.16), is weak: its Kane energy 2|p|²/m is 0.27 eV, as a mean over polarisations. No transition at that point up to 3.0 eV higher has a mean Kane energy of 1 eV.", "Some polarisation reaches 1 per μm at 3.38 eV, and at 3.48 eV all of them do, a spread of 0.10 eV. The first polarisation lies nearly perpendicular to the ab plane and the last at 5° from a, 89° apart.", "Up to 10 eV, the mean ε₂, smoothed by 0.1 eV, has peaks of 5.1 at 4.2 eV, 3.3 at 6.2 eV, 5.3 at 7.1 eV and 4.5 at 9.6 eV.", "Spin–orbit coupling, which is left out, narrows the least direct gap by 0.09 eV, and may move the onsets by as much.", "The remaining notes are on the crystal's structure and ground state.", "The crystal lies 66 meV per atom above another structure of this formula, a measured one (COD 4027815) in space group P-1."]}, "run_times": {"this_property": ["HSE06 single point with band energies (11 atoms, 63 k-points, bands at 7 k-points): 23 s on 16 vCPUs (Intel Xeon).", "r²SCAN single point with independent-particle optics (11 atoms, 5×5×5 k-mesh, 101 bands, k·p interpolation between the k-points): 96 s on 4 vCPUs (Intel Xeon).", "r²SCAN single point with independent-particle optics (11 atoms, 5×5×5 k-mesh, 1 k-point for the optics, 27 empty bands): 41 s on 4 vCPUs (Intel Xeon).", "Together these used 15 vCPU-minutes."]}}